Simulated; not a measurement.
{"formula": "Li2ZrGeTe4", "space_group": "P2/m", "property": "optical response and colour of a metal", "method": {"name": "r²SCAN+rVV10", "program": "dft", "known_error": "In our tests on 21 metals, its reflectance near 633 nm missed the measured one by 4 percentage points in the median, but by 19 to 28 in copper, TiN and AuAl₂, and in an earlier test by 38 in VN."}, "notes": ["The spectrum is that of independent particles, without local fields or spin–orbit coupling. The free electrons' damping isn't calculated, but taken as 0.1 eV. The transitions between bands are smeared by 0.1 eV, and their lifetimes, which would smooth peaks and dips, are left out.", "A reflectance is a flat surface's at normal incidence, and the colour is that of its mirror reflection in daylight. They and ε are means over polarisations. The film is free-standing and has that mean ε, and the sunlight is AM1.5G. The sphere is far smaller than the wavelength, and a value for a range is a mean over photon energy. The dip is the lowest clear local minimum from 390 to 750 nm, and its place is only rough."], "caution": "Some of these results are doubtful; see the notes after them.", "values": {"unscreened_plasma_energy_of_free_electrons_eV": null, "polarisation_of_plasmon_and_onset": "none, as they are those of the mean ε", "lowest_plasmon_eV": null, "interband_onset_eV": 0.7, "reflectance_percent": {"450 nm": 39, "550 nm": 35, "633 nm": 40, "650 nm": 40}, "permittivity_at_633_nm": {"ε1": 8.7, "ε2": 9.6}, "dip_in_reflectance": {"wavelength_nm": 520, "reflectance_percent": 31}, "interband_ε2": {"0.5 eV": 0.07, "0.75 eV": 1.7, "1 eV": 5.7, "1.25 eV": 6.7, "1.5 eV": 19, "2 eV": 9.6, "3 eV": 11, "5 eV": 8.4}, "colour_CIELAB": {"L*": 66, "a*": 8, "b*": -3, "C*": 9}, "sunlight_absorbed_by_an_opaque_piece_percent": 59, "daylight_through_a_10_nm_film_percent": 44, "width_of_hyperbolic_range_eV": 0.0, "absorption_of_a_small_sphere_in_water_um2_per_um3": {"400 to 700 nm": 8.5, "700 to 1350 nm": 2.3}, "mean_interband_ε2_from_800_to_2500_nm": 6.3}, "structure": {"cell": {"a": 7.216, "b": 4.154, "c": 7.304, "beta": 108.73}, "sites": [["Li", "1a", 0, 0, 0], ["Li", "1f", 0, 0.5, 0.5], ["Zr", "1e", 0.5, 0.5, 0], ["Ge", "1g", 0.5, 0, 0.5], ["Te", "2m", 0.2587, 0, 0.7532], ["Te", "2n", 0.2569, 0.5, 0.2473]], "relaxed_in": "r²SCAN+rVV10", "starting_structure": "a calculated one from the Alexandria database"}, "ground_state": {"method": "r²SCAN+rVV10", "program": "dft", "energy_above_hull_meV_per_atom": 45, "magnetic_order": "none"}, "notes_on_the_results": {"notes": ["In this method it is a semimetal, whose few free carriers depend on how the Fermi level is smeared. Their plasma energy comes out about 0.4 eV (0.4 along c, 0.4 along b and 0.2 perpendicular to the bc plane), which is too rough to count as a value, and the plasmon gets none either.", "Up to 8 eV, the mean ε₂ of the transitions between bands has local peaks of 19 at 1.6 eV and 21 at 3.6 eV. It first reaches 1 at 0.70 eV.", "At 633 nm, by axis, ε is 2.1 + 15i at 3° from c, 9.0 + 10i along b and 15 + 3.9i nearly perpendicular to the bc plane. Depending on the polarisation, the reflectance runs from 36 to 46%, a contrast of 10 points.", "Between 0.5 and 5 eV, a small sphere of it in water absorbs with its most prominent peak at 2.24 eV, where its cross-section for each volume is 11 μm² per μm³ and ε is 2.1 + 9.5i for the polarisation that absorbs most. By 5 eV that cross-section has risen further, to 63. The sphere's plasmon needs ε₁ near −3.5 and a small ε₂.", "From 3.72 eV to 4.15 eV, ε₁ is negative for one polarisation and positive for another, and that is the widest of several such stretches. But to count as hyperbolic it has to be larger in size than ε₂ in both, and no such range is 0.05 eV wide. Within that stretch it comes nearest at 3.92 eV, where ε is −1.8 + 15i along b and 3.2 + 20i at 27° from a.", "The remaining notes are on the crystal's structure and ground state.", "The ground state's bands, in r²SCAN+rVV10, touch or overlap only slightly, and that functional can close a real gap."]}, "run_times": {"this_property": ["r²SCAN+rVV10 single point with independent-particle optics (8 atoms, 288 k-points, 144-point k-mesh for the optics, 112 bands, k·p interpolation between the k-points): 37 s on 16 vCPUs (Intel Xeon)."]}}